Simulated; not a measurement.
{"formula": "Ti2VMo2", "space_group": "R-3m", "property": "magnetic moments under pressure", "method": {"name": "r²SCAN, from cells of slightly less and more volume with the shape and atoms relaxed, at 0 K", "program": "dft", "known_error": "In our tests of r²SCAN on three strongly magnetic metals, the net moment's fall with pressure was within 12% of the measured one in two of them, but three times too small in YFe₂, and in 29 crystals whose d ln m/d ln V was 1 or more, another meta-GGA found no magnetic order in half, and typically differed by a factor of two in the rest."}, "caution": "The crystal's structure or ground state is in some doubt; see the notes after the results.", "values": {"log_moment_slope_with_log_volume": 12.7, "hydrostatic_bulk_modulus_GPa": 171}, "structure": {"cell": {"a": 4.422, "c": 13.645}, "sites": [["Ti", "6c", 0, 0, 0.2076], ["V", "3a", 0, 0, 0], ["Mo", "6c", 0, 0, 0.4047]], "relaxed_in": "r²SCAN", "starting_structure": "a calculated one from the Alexandria database"}, "ground_state": {"method": "r²SCAN", "program": "dft", "energy_above_hull_meV_per_atom": 41, "magnetic_order": "ferrimagnetic", "kind_of_order_is_decided_in_this_method": false}, "notes_on_the_results": {"notes": ["With 2% less and more volume (steps of 0.02 in ln V), and the shape and atoms relaxed, in the same magnetic order, the pressure changes by +3.58 and −3.24 GPa, which is a bulk modulus of 171 GPa. Each 1% of volume changes a by 0.36% and c by 0.29%.", "The integral of the spin density's size, which is 0.26 μB per atom, changes by −20.67% when squeezed and by +30.12% when stretched, so d ln m/d ln V is 12.70. The net moment changes by −0.035 and +0.003 μB per formula unit.", "The remaining notes are on the crystal's structure and ground state.", "The magnetic order is undecided, since the lowest states are too close to rank with confidence. DFT often gives a metal weak moments that the real one lacks, so this one's may not be real."]}, "run_times": {"this_property": ["r²SCAN relaxation in a fixed cell, 7 runs (5 atoms, 11×11×11 k-mesh, spin-polarised): from 9 s (2 steps) to 17 s (4 steps) on 16 vCPUs (AMD EPYC), summing to 96 s."]}}